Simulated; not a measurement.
{"material": "amorphous SiO₂/largely crystalline HfO₂ with an oxide layer of 75% Ca and 25% Ra", "family": "dipole layers between amorphous silica and largely crystalline hafnia", "design": {"dopant": "Ca", "codopant": "Ra", "share": 25}, "added_cations_1e14_per_cm2": {"Ca": 5.44, "Ra": 1.81}, "method": "Learned potentials made this structure. NEP89 quenched the two films, and PET-MAD relaxed them, and then, with every mass set to 25 u, melted the middle of the stack at 5000 K, held it at 3200 K for 4.5 ps, cooled it to 1400 K in 9 ps and then to 100 K, and relaxed it. r²SCAN at 500 eV (PAW, Γ point, dipole correction) then relaxed it for up to 12 steps, towards 0.12 eV/Å. Atoms tagged 0 stayed where the potentials put them, and those tagged 2 moved as one body. The undoped stacks' and crystalline oxides' values were calculated beforehand in the DFT code, with the same PAW files. A threshold shift is the vacuum step of a blank, which is the same stack with a layer of HfO₂, less this stack's.", "check_against_measurements": "This method missed its check: for six elements, differences between mean shifts were 0.32 V off, where 0.25 was allowed and predicting no change gives 0.44. That supports a large change's direction, and not its size. The other quantities are unchecked. No measured shift was compared for Ca. No measured shift was compared for Ra.", "limits": "There is no silicon channel, gate metal or fixed charge, and the layer was put at the interface by hand. The potentials have no explicit long-range electrostatics. PET-MAD's energies favour large dipoles more than r²SCAN's do, so it probably exaggerates differences between layers. The slab's free faces can set its gap. The melt's height is fixed by an assumed volume for each oxide, which the added thickness mostly repeats.", "note": "This is one small glass. Its step scatters from glass to glass by 0.6 to 1.2 V, depending on the layer, so only the mean of many is a prediction. A state's shares are as the DFT code divides it among the atoms, and another division would give other shares.", "zero_of_the_shifts": "The blank only adds HfO₂ to HfO₂, which should shift nothing, yet its vacuum step lies 0.26 ± 0.05 V from that of the stack with no layer, for an unknown cause. So the zero of these shifts is unsure by about that much, and those from the blank were mostly more negative than the measured ones.", "threshold_shift_of_all_cells_V": {"mean": -1.107, "standard_error": 0.083, "cells": 127, "mean_from_the_stack_with_no_layer": -0.846}, "r2SCAN": {"vacuum_step_hafnia_less_silica_eV": -1.71, "slab_gap_eV": 3.677, "highest_filled_state_shares": {"Si": 0.03, "O": 0.96, "Hf": 0.0, "Ra": 0.0, "Ca": 0.0}, "lowest_empty_state_shares": {"Si": 0.0, "O": 0.42, "Hf": 0.51, "Ra": 0.02, "Ca": 0.04}, "threshold_shift_V": -0.382, "largest_force_left_eV_per_angstrom": 0.101, "dopants": {"Ca": {"effective_coordination_number": 4.54, "oxygen_bond_angstrom": 2.336, "share_of_its_oxygens_on_Si": 0.74, "share_of_its_oxygens_on_Hf": 0.57}, "Ra": {"effective_coordination_number": 6.22, "oxygen_bond_angstrom": 2.813, "share_of_its_oxygens_on_Si": 0.21, "share_of_its_oxygens_on_Hf": 0.93}}, "Si_O_Si_bridges": 41, "oxygens_on_one_Si": 15, "O_O_bonds": 0}, "structure_from_the_learned_potentials": {"cell_angstrom": [10.5, 10.5, 29.0], "elements": "Si O Si Si Si O O O O Si O O Si O O O O O Si O O Si O O Si Si O Si O Si O O O O Si O O Si O Si O O O Si Si O Si Si Si O Si O O O Si O O O O O O O O Si O O O O O Si O O O Hf Hf Hf Hf Hf Hf O Hf O Hf O O O O O Hf Hf O O O O Hf O O O Hf O O O O O Hf O O O O Hf Hf Hf Hf O O O O O O O O Hf O Hf O O O Hf O O O O Hf O O O O Hf O Hf O O Hf O O Ra O O Ra Ca O O Ca O O Ca Ca O Ca Ca", "tags": "1111011000111011111000110010011000100100011110010011110001100100001101111212212111112121222112222111121212112122121122111121122111221122222212221111111111111111", "positions_angstrom": [[2.332, 5.119, 16.198], [8.712, 3.966, 13.226], [7.345, 10.453, 10.504], [2.708, 7.929, 9.305], [8.864, 7.868, 6.394], [1.183, 4.12, 12.403], [0.873, 9.695, 11.578], [5.533, 2.681, 6.732], [7.373, 4.471, 6.092], [2.384, 2.802, 8.947], [1.725, 1.526, 12.284], [9.142, 4.093, 10.428], [8.032, 8.239, 15.152], [10.433, 10.126, 8.623], [5.762, 0.314, 10.279], [8.476, 0.932, 9.788], [9.865, 7.782, 10.2], [3.405, 1.719, 9.65], [8.385, 7.649, 9.487], [9.747, 3.645, 5.443], [7.304, 3.575, 8.536], [9.928, 2.061, 5.823], [9.614, 8.616, 15.368], [3.622, 4.63, 15.345], [4.35, 5.27, 8.852], [6.373, 3.944, 7.242], [3.439, 9.35, 9.233], [0.784, 9.171, 7.611], [3.167, 4.187, 8.733], [0.573, 8.095, 11.262], [2.034, 7.538, 10.75], [6.188, 0.344, 5.713], [8.029, 0.079, 7.558], [1.421, 7.861, 8.296], [0.874, 2.738, 11.623], [2.064, 2.247, 7.484], [4.922, 0.519, 8.066], [5.839, 4.41, 11.664], [10.311, 8.581, 6.474], [8.949, 4.845, 6.225], [3.718, 6.763, 8.931], [3.632, 10.476, 11.402], [1.673, 9.083, 16.62], [8.451, 4.654, 9.084], [4.231, 0.277, 9.57], [1.906, 10.106, 6.927], [2.13, 1.106, 6.351], [8.592, 3.329, 11.775], [5.07, 1.144, 6.566], [5.334, 5.141, 7.583], [6.492, 6.044, 13.996], [7.519, 0.336, 12.036], [6.953, 3.194, 11.453], [7.878, 6.096, 9.636], [7.746, 10.481, 5.953], [3.649, 1.097, 5.767], [9.071, 6.394, 5.719], [5.113, 4.899, 10.285], [4.762, 3.744, 12.711], [9.815, 1.931, 7.452], [0.899, 1.515, 5.352], [6.498, 5.717, 12.375], [9.45, 4.824, 7.782], [9.256, 0.728, 8.391], [8.181, 7.773, 7.879], [7.981, 8.925, 5.513], [0.28, 7.405, 12.671], [6.577, 4.663, 14.825], [8.751, 1.072, 5.236], [2.227, 10.483, 12.185], [7.529, 8.859, 10.145], [1.153, 2.896, 10.007], [3.737, 3.474, 18.717], [6.977, 9.153, 23.335], [1.758, 7.89, 18.273], [8.727, 6.569, 22.236], [5.224, 1.317, 22.234], [3.339, 5.222, 19.572], [5.224, 6.566, 22.237], [8.622, 6.48, 20.167], [5.099, 3.246, 14.943], [8.752, 1.005, 20.159], [1.863, 2.575, 18.299], [2.483, 9.841, 13.678], [1.723, 10.448, 23.705], [1.489, 3.847, 16.752], [10.48, 5.16, 21.757], [1.85, 6.552, 20.06], [10.476, 9.156, 23.336], [1.724, 6.567, 22.241], [10.472, 10.41, 21.752], [1.802, 1.304, 20.06], [1.494, 5.954, 15.052], [3.473, 10.405, 21.75], [10.476, 3.903, 23.338], [6.976, 2.43, 21.946], [1.723, 2.754, 23.761], [7.964, 6.772, 14.407], [7.119, 5.029, 19.726], [1.409, 4.114, 19.508], [2.928, 6.076, 17.492], [8.726, 8.004, 23.763], [4.613, 9.803, 15.655], [5.224, 10.446, 23.707], [5.314, 2.096, 18.404], [10.476, 7.686, 21.946], [1.524, 9.287, 19.675], [5.819, 3.065, 16.741], [8.723, 10.446, 23.711], [3.33, 10.294, 19.556], [8.726, 1.318, 22.236], [3.476, 9.153, 23.334], [10.464, 0.259, 19.653], [1.725, 8.007, 23.764], [5.014, 0.86, 20.046], [3.788, 8.622, 18.557], [6.977, 10.403, 21.75], [3.474, 7.679, 21.949], [6.482, 3.257, 19.445], [9.717, 9.44, 18.361], [5.273, 5.999, 19.822], [10.178, 10.286, 16.557], [10.475, 2.438, 21.943], [2.837, 0.308, 15.509], [8.821, 4.452, 18.682], [6.976, 7.68, 21.947], [8.722, 5.196, 23.708], [6.495, 0.07, 15.661], [6.358, 0.554, 17.613], [0.236, 1.383, 17.914], [5.225, 2.754, 23.76], [3.471, 5.153, 21.754], [10.35, 5.483, 19.472], [7.438, 9.411, 14.216], [6.973, 5.154, 21.752], [3.474, 2.43, 21.947], [5.223, 5.195, 23.71], [3.474, 3.902, 23.338], [8.727, 2.754, 23.763], [1.722, 1.319, 22.232], [3.257, 1.025, 17.784], [5.226, 8.005, 23.761], [6.975, 3.902, 23.336], [1.725, 5.197, 23.717], [0.83, 0.716, 15.257], [8.6, 3.351, 16.276], [9.8, 2.172, 11.86], [6.296, 1.626, 14.427], [7.225, 9.292, 19.338], [1.187, 8.15, 14.579], [0.228, 6.634, 17.964], [5.197, 6.884, 14.393], [4.83, 7.715, 16.45], [8.57, 0.712, 15.861], [3.598, 1.895, 14.769], [10.166, 5.498, 13.502], [3.012, 5.187, 13.18], [7.089, 8.385, 16.485], [5.402, 1.206, 12.375], [9.166, 0.371, 13.419]]}, "structure_after_r2SCAN": {"cell_angstrom": [10.5, 10.5, 29.0], "elements": "Si O Si Si Si O O O O Si O O Si O O O O O Si O O Si O O Si Si O Si O Si O O O O Si O O Si O Si O O O Si Si O Si Si Si O Si O O O Si O O O O O O O O Si O O O O O Si O O O Hf Hf Hf Hf Hf Hf O Hf O Hf O O O O O Hf Hf O O O O Hf O O O Hf O O O O O Hf O O O O Hf Hf Hf Hf O O O O O O O O Hf O Hf O O O Hf O O O O Hf O O O O Hf O Hf O O Hf O O Ra O O Ra Ca O O Ca O O Ca Ca O Ca Ca", "tags": "1111011000111011111000110010011000100100011110010011110001100100001101111212212111112121222112222111121212112122121122111121122111221122222212221111111111111111", "positions_angstrom": [[2.005, 5.207, 16.119], [8.597, 3.883, 13.256], [7.335, 10.471, 10.5], [2.708, 7.924, 9.3], [8.864, 7.868, 6.394], [1.106, 4.159, 12.392], [0.861, 9.683, 11.529], [5.533, 2.681, 6.732], [7.373, 4.471, 6.092], [2.384, 2.802, 8.947], [1.707, 1.549, 12.249], [9.074, 4.094, 10.457], [7.696, 8.266, 15.079], [10.433, 10.126, 8.623], [5.747, 0.277, 10.261], [8.468, 0.945, 9.778], [9.88, 7.778, 10.146], [3.411, 1.725, 9.648], [8.382, 7.657, 9.483], [9.747, 3.645, 5.443], [7.304, 3.575, 8.536], [9.928, 2.061, 5.823], [9.271, 8.627, 15.323], [3.314, 4.796, 15.252], [4.35, 5.27, 8.852], [6.373, 3.944, 7.242], [3.424, 9.347, 9.22], [0.784, 9.171, 7.611], [3.167, 4.187, 8.733], [0.564, 8.085, 11.223], [2.037, 7.518, 10.748], [6.188, 0.344, 5.713], [8.029, 0.079, 7.558], [1.421, 7.861, 8.296], [0.842, 2.765, 11.614], [2.064, 2.247, 7.484], [4.922, 0.519, 8.066], [5.741, 4.394, 11.652], [10.311, 8.581, 6.474], [8.949, 4.845, 6.225], [3.718, 6.763, 8.931], [3.601, 10.48, 11.383], [1.341, 9.129, 16.614], [8.438, 4.663, 9.084], [4.214, 0.268, 9.562], [1.906, 10.106, 6.927], [2.13, 1.106, 6.351], [8.517, 3.29, 11.776], [5.07, 1.144, 6.566], [5.334, 5.141, 7.583], [6.236, 6.062, 13.914], [7.479, 0.436, 12.015], [6.861, 3.178, 11.462], [7.872, 6.108, 9.638], [7.746, 10.481, 5.953], [3.649, 1.097, 5.767], [9.071, 6.394, 5.719], [5.104, 4.884, 10.251], [4.593, 3.787, 12.657], [9.815, 1.931, 7.452], [0.899, 1.515, 5.352], [6.401, 5.712, 12.32], [9.45, 4.824, 7.782], [9.256, 0.728, 8.391], [8.181, 7.773, 7.879], [7.981, 8.925, 5.513], [0.239, 7.362, 12.608], [6.26, 4.701, 14.767], [8.751, 1.072, 5.236], [2.19, 10.498, 12.161], [7.562, 8.876, 10.175], [1.144, 2.915, 9.997], [3.341, 3.489, 18.698], [6.563, 9.184, 23.258], [1.417, 7.919, 18.241], [8.313, 6.6, 22.159], [4.811, 1.348, 22.156], [2.937, 5.249, 19.506], [4.811, 6.598, 22.16], [8.209, 6.521, 20.1], [4.72, 3.322, 14.921], [8.358, 1.08, 20.09], [1.49, 2.638, 18.206], [2.408, 9.86, 13.648], [1.31, 10.479, 23.627], [1.175, 3.916, 16.643], [10.066, 5.192, 21.679], [1.456, 6.589, 20.003], [10.062, 9.187, 23.258], [1.311, 6.598, 22.163], [10.058, 10.441, 21.674], [1.387, 1.372, 19.981], [1.201, 6.124, 15.031], [3.06, 10.436, 21.672], [10.062, 3.935, 23.26], [6.563, 2.462, 21.868], [1.309, 2.785, 23.684], [7.67, 6.802, 14.352], [6.7, 5.072, 19.64], [0.979, 4.166, 19.39], [2.582, 6.114, 17.453], [8.313, 8.036, 23.686], [4.282, 9.821, 15.655], [4.811, 10.477, 23.629], [4.96, 2.156, 18.337], [10.063, 7.717, 21.868], [1.12, 9.344, 19.592], [5.403, 3.257, 16.74], [8.31, 10.478, 23.633], [2.93, 10.353, 19.488], [8.313, 1.349, 22.158], [3.062, 9.185, 23.257], [10.046, 0.325, 19.563], [1.312, 8.039, 23.687], [4.624, 0.9, 19.965], [3.439, 8.672, 18.542], [6.564, 10.435, 21.673], [3.061, 7.711, 21.871], [6.081, 3.296, 19.441], [9.271, 9.52, 18.294], [4.86, 6.038, 19.738], [9.814, 10.299, 16.506], [10.061, 2.469, 21.865], [2.524, 0.33, 15.524], [8.4, 4.532, 18.568], [6.563, 7.711, 21.869], [8.309, 5.227, 23.63], [6.17, 0.089, 15.598], [6.053, 0.689, 17.502], [-0.1, 1.407, 17.772], [4.812, 2.785, 23.682], [3.058, 5.184, 21.677], [9.92, 5.542, 19.377], [7.102, 9.438, 14.142], [6.559, 5.185, 21.674], [3.061, 2.462, 21.869], [4.81, 5.226, 23.632], [3.06, 3.933, 23.26], [8.313, 2.786, 23.686], [1.309, 1.35, 22.155], [2.878, 1.048, 17.727], [4.812, 8.036, 23.683], [6.562, 3.933, 23.258], [1.312, 5.228, 23.639], [0.482, 0.488, 15.023], [8.184, 3.374, 16.165], [9.774, 2.181, 11.848], [5.884, 1.668, 14.436], [6.75, 9.308, 19.262], [0.866, 8.315, 14.516], [-0.158, 6.726, 17.915], [4.891, 6.886, 14.19], [4.478, 7.694, 16.285], [8.259, 0.728, 15.74], [3.172, 2.032, 14.986], [10.023, 5.486, 13.476], [2.879, 5.475, 13.063], [6.725, 8.391, 16.401], [5.354, 1.284, 12.277], [9.062, 0.447, 13.472]]}, "run_times": ["melt and quench of 2 cells with the learned potential PET-MAD, 64 runs (160 atoms): 3,443 to 6,582 s each on 4 vCPUs (AMD EPYC, Intel Xeon).", "r²SCAN relaxation, 127 runs (160 atoms): 231 to 2,718 s each on 16 vCPUs (AMD EPYC, Intel Xeon).", "HSE06 single point, 4 runs (160 atoms): 812 to 946 s each on 16 vCPUs (Intel Xeon)."]}